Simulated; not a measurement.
{"formula": "Sr3Mg7Sn4", "space_group": "C2/m", "property": "orbital make-up of the electronic states", "method": {"name": "r²SCAN, with Löwdin's projections of the states", "program": "our DFT code", "known_error": "In our tests on 61 crystals, our DFT code and VASP agreed within 0.05 eV on a centre and 1 point on a share nine times in ten, but another choice of orbitals often changes a share by 10 to 60% of itself, and typically moves a centre by 0.1 eV, or by 0.3 for an early metal's d and 0.7 for a metal's p."}, "notes": ["Our DFT code projects the states on free atoms' orbitals, made orthogonal by Löwdin's method, and our own script averages over energy, so counts and shares are approximate.", "A shell's centre is the mean energy of the middle 80% of its filled states, over all its element's atoms, and its marks are the means around their 10% and 90% points. Its count includes its share of the bonds, so a formally empty shell has one too.", "Energies are from the Fermi level, and states are counted down to −17 eV. A shell may have gaps between its marks, so its centre is a mean and needn't be a level. Weight in a distant band can pull a mark far out, and the centre too.", "Densities of states are of both spins, and are converged to about 5%, except beside narrow peaks and in dips. Those at the Fermi level are averaged over about 0.1 eV, so beside a steep edge they take in its tail.", "The rest of the states lies in shells that aren't named, such as most elements' outer s, or in no orbital, as between the atoms. Most metals' empty p shells aren't projected on, so their neighbours' counts and shares take in part of that weight.", "The empty d shell of Sr is projected on for the shares, and not for the counts.", "The d shell of Sr is wide enough to take in part of the neighbours' states, so its weight at the Fermi level can be too high.", "These states are calculated without spin–orbit coupling, which would split Sn 5p."], "structure": {"cell": {"a": 17.964, "b": 4.743, "c": 10.985, "beta": 124.84}, "sites": [["Sr", "2a", 0, 0, 0], ["Sr", "4i", 0.3038, 0, 0.2994], ["Mg", "2c", 0, 0, 0.5], ["Mg", "4i", 0.1604, 0, 0.4297], ["Mg", "4i", 0.3215, 0, 0.9786], ["Mg", "4i", 0.492, 0, 0.6941], ["Sn", "4i", 0.1214, 0, 0.837], ["Sn", "4i", 0.3451, 0, 0.7322]], "relaxed_in": "r²SCAN", "starting_structure": "a calculated one from the Alexandria database"}, "values": {"filled_shells": {"Sn 5s": {"electrons_per_atom": 1.7, "centre_eV": -7.4, "lower_mark_eV": -8.2, "upper_mark_eV": -4.1}, "Sn 5p": {"electrons_per_atom": 4.4, "centre_eV": -2.05, "lower_mark_eV": -3.9, "upper_mark_eV": -0.6}}, "states_at_the_fermi_level_per_eV_per_atom": 0.3, "mean_states_per_eV_per_atom_in_ranges_from_the_fermi_level": {"−1.5 to 0 eV": 0.49, "−0.3 to 0 eV": 0.34, "0 to 0.3 eV": 0.22, "0 to 1.5 eV": 0.3}, "shares_at_the_fermi_level_percent": {"Sn 5p": 38, "Sr 4d": 27, "Sn 5s": 2, "the rest": 33}, "states_at_the_fermi_level_per_eV_per_atom_of_its_element": {"Sr 4d": 0.38, "Sn 5s": 0.026, "Sn 5p": 0.4}}, "ground_state": {"method": "r²SCAN", "program": "our DFT code", "energy_above_hull_meV_per_atom": 33, "magnetic_order": "none"}, "notes_on_the_results": {"notes": ["Within 1.5 eV of the Fermi level the density of states, per eV and atom and averaged over about 0.1 eV, is highest (0.68) at −1.25 eV. Within 1.5 eV of the Fermi level it is lowest (0.17) at +0.30 eV."]}, "run_times": {"this_property": ["Our DFT code, r²SCAN single point with density of states, 2 runs (14 atoms, 8×8×8 k-mesh, 15×15×15 k-mesh for the density of states): 6.9 to 8.8 min each on 16 vCPUs (AMD EPYC).", "Of these, the runs added for the analysis of the shells (methods run: r²SCAN) used 2.3 vCPU-hours.", "Of these, the runs added for the analysis of the Fermi level (methods run: r²SCAN) used 1.8 vCPU-hours.", "A calculation may also rest on runs that weren't added for it."]}}